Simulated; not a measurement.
{"material": "amorphous In₉₂Mg₈ oxide", "family": "amorphous oxide semiconductors", "design": {"base": "In", "second": "Mg", "second_percent": 8, "third": null, "third_percent": 0, "fourth": null, "fourth_percent": 0}, "nominal_atomic_percent": {"In": 37.4, "Mg": 3.25, "O": 59.35}, "method": "The learned potential PET-MAD-S 1.6 cooled 6 melts of about 102 atoms (starting temperature 3000 to 3400 K) at 67 to 620 K/ps, with its pressure corrected to DFT's, to 45% of their starting temperature, and then to 300 K in a few ps. r²SCAN+rVV10 then relaxed each glass's atoms and volume at 0 K. Springs kept the hot anions from pairing. So fast a quench leaves more disorder than a real glass has, and the composition may really crystallise or unmix. VASP then calculated the cells in r²SCAN+rVV10 at one k-point, without spin. A cell counts as relaxed if no force is over 0.15 eV/Å. A learned potential proposes how the ions follow a strain or a field, and directions in which it slides are pinned. That can leave one cell's modulus a fifth too high. The moduli are Voigt's averages, an upper bound. Neighbours are counted within 1.32 times the cation's usual distance to its three nearest anions, and their means are over the cations. The mean bond length averages each kind of bond's median. The formation energy is from the elements' crystals and molecules, whose runs had their own cutoff and k-meshes, with no correction. The electrons' responses are plain r²SCAN's. ε∞ is from our DFT code, by perturbation theory on a 3×3×3 mesh, with the cells as VASP had relaxed them. The ions' part of κ is VASP's, with Born charges from a finite field at one k-point. The spectrum is VASP's, of independent electrons on a 3×3×3 mesh, with the empty bands raised by HSE06's shift. Tauc's line is fitted where α is 30,000 to 200,000 per cm, and no gap is given where it ends well below the cells' lowest transitions. The index is at 633 nm, from our DFT code's ε∞, with that spectrum's dispersion.", "check_against_measurements": {"summary": "Against measurements on dense films and bulk glasses of oxides and oxynitrides, this method's mean error, and its root-mean-square error in a change, were: density 1% low and 5% (45 cases); Young's modulus 18% low and 21% (29 cases); index 1% high and 3% (34 cases); dielectric constant κ 3% low and 37% (76 cases); Tauc gap 13% low and 23% (31 cases, and 1 with no value). Over amorphous materials of all sorts, they were 1% high and 2% for 50 bond lengths, and 1% high and 13% for 53 coordination numbers. No formation energy or thermal conductivity was compared. Those cases had ε∞ from VASP's finite field at one k-point, so the index and κ with our DFT code's ε∞ haven't been compared with measurements.", "properties": {"density": {"bar": "met", "least_change_taken_as_resolved": "12%"}, "Young's modulus": {"bar": "missed, with an error in a change of 21% (23% among films), against a bar of 11% and 64% for predicting no change", "least_change_taken_as_resolved": "26%"}, "refractive index": {"bar": "missed, with an error in a change of 4.1% among films, against a bar of 3.5% and 19% for predicting no change", "least_change_taken_as_resolved": "7%"}, "dielectric constant κ": {"bar": "missed, with an error in a change of 37% (45% among films), against a bar of 15% and 90% for predicting no change", "least_change_taken_as_resolved": "57%"}, "mean bond length": {"bar": "missed, with an error in a change of 2.7% among films, against a bar of 2% and 22% for predicting no change", "least_change_taken_as_resolved": "4%"}, "mean coordination number": {"bar": "missed, with an error in a change of 13% (15% among films), against a bar of 10% and 69% for predicting no change", "least_change_taken_as_resolved": "17%"}}}, "density_g_per_cm3": {"mean": 6.711, "standard_error": 0.03, "cells": 6}, "youngs_modulus_gpa": {"mean": 115.047, "standard_error": 1.757, "cells": 6}, "refractive_index": {"mean": 2.185, "standard_error": 0.012, "cells": 4}, "static_dielectric_constant": {"mean": 15.86, "standard_error": 0.315, "cells": 4}, "mean_coordination": {"mean": 5.56, "standard_error": 0.036, "cells": 6}, "mean_bond_length_angstrom": {"mean": 2.153, "standard_error": 0.003, "cells": 6}, "formation_energy_ev_per_atom": {"mean": -1.854, "standard_error": 0.009, "cells": 6}, "reuss_lower_bound_on_youngs_modulus_gpa": 104.517, "neighbours": {"In": {"O": {"number": 5.601, "median_distance_angstrom": 2.161}}, "Mg": {"O": {"number": 5.1, "median_distance_angstrom": 2.053}}, "O": {"In": {"number": 3.528, "median_distance_angstrom": 2.161}, "Mg": {"number": 0.282, "median_distance_angstrom": 2.053}}}, "notes_on_the_results": {"remarks": ["2 of the 6 melts showed Bragg peaks at first, and ended amorphous only when cooled again, faster.", "HSE06's highest filled and lowest empty levels at Γ, which may be a defect's, lie 2.10, 2.14, 2.37, 2.08 eV apart in the cells. It puts the six levels on each side of the gap 1.04 eV further apart, on average, than r²SCAN does.", "No Tauc gap is given, since the fitted line ends below the cells' lowest transitions.", "The cells' own indices are 2.205, 2.177, 2.154, 2.202, and those cells' mean density is 6.669 g/cm³."]}, "run_times": ["r²SCAN response to a field in our DFT code, 4 runs (101 to 103 atoms): 27 to 33 s each on one H100."]}